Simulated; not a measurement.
{"property": "hyperfine couplings of a paramagnetic defect, as ESR and ENDOR would see them", "host": "β-Ga₂O₃", "formula": "Ga2O3", "defect": "Pd on a site of Ga", "symbol": "Pd_Ga", "charge": 0, "spin_S": "1/2", "lies_on": "site 2 of Ga's 2 kinds (6 O at a mean 2.00 Å in the crystal)", "method": "Every coupling is calculated by DFT, and not measured, in the plane-wave PAW program VASP 6.6.1 (a patched build), with the tensors as in Szász, Hornos, Marsman and Gali (Phys. Rev. B 88, 075202). Each is under its method's name: the screened hybrid HSE06; DD-PBE0, an unscreened hybrid with a share of 1/ε∞ = 0.265 of exact exchange (with ε∞ from r²SCAN in our DFT code); the meta-GGA r²SCAN; or the GGA PBEsol. With less exact exchange a trapped carrier tends to spread further. The cell has 170 sites, on r²SCAN's lattice from our DFT code, with the Γ point alone, a cutoff of 405 eV and the PAW files Ga_d_GW, O and Pd_sv_GW. The starting structure and the spin came from an earlier search over sites, shapes and spins, in r²SCAN and HSE06 in our DFT code. HSE06 relaxed it at that spin, aiming at forces under 0.05 eV/Å. Each method was then made self-consistent at that one structure and spin, from HSE06's orbitals. The contact term includes VASP's perturbative term for the core's polarisation at O and Pd, which VASP finds with a GGA's potential in every method. It leaves out the frozen core's polarisation at Ga. No quadrupole coupling is given for Pd, as the field gradient there depends too much on the PAW file or on spin–orbit coupling. The calculation is scalar-relativistic, with no spin–orbit coupling, and so has no g shift and no orbital term. It has no vibrations either. Nuclear spins, moments and abundances are from EasySpin's table, after Stone (IAEA INDC(NDS)-0658 and 0650).", "lab_check": "For transition-metal guests' own nuclei, the method missed its check against 28 measured couplings: HSE06's median error in a coupling's size was 39%, with 8 within 30%. DD-PBE0's was 39%, r²SCAN's 51% and PBEsol's 48%. Even the 16 d³ and d⁵ ions of V to Fe, which have little orbital moment, were all too small in size in HSE06, by 30 to 57%. The 5 d⁷ and d⁸ ions of Co, Ni and Cu, whose orbital term is left out, were all too large, by 15 to 216%. For nuclei other than transition-metal guests' own, the method passed its check against 73 measured couplings of 45 centres: HSE06's median error in a coupling's size was 7%, with 65 within 30%. DD-PBE0's was 7%, r²SCAN's 10% and PBEsol's 19%. HSE06's median error in 16 measured quadrupole couplings' sizes was 8%, and 58 of 71 centres had the point group of their source's model. Signs weren't checked, and many of the measured values were read from abstracts or from others' tables. Another 8 measured centres have no finished calculation.", "known_error": "In tests in HSE06 on a few centres, the largest coupling of the atom with the most spin changed by up to 7% in a cell twice as large (5 centres, in SiC, AlN, Si₃N₄ and HfO₂), by up to 3% with a higher cutoff and finer grids (9 centres), and by under 1% when relaxed further (10). In the first two of those tests, weaker couplings changed by up to 11% and 6%. All of those were at the Γ point. For five more centres in smaller cells of InGaZnO₄, In₂O₃ and ZnO, three of them at a mean-value point, the higher cutoff and finer grids changed none by over 4%. In narrower gaps the spin reaches further, and the errors are larger: for Se⁺ in Si, in PBEsol, 512 sites on a mesh changed the nearest Si's coupling by about 20%, and a weaker one by over a factor of two. Each PAW file was tested on a few small radicals or free ions, against all-electron X2C in PySCF in the same functional, with the coupling's operator by our own code. Each isotope below has VASP's error in a for the worst test with s-like spin, and for the worst with pure p or d spin, whose a comes from polarisation alone, where there was such a test. Those errors are percentages of the all-electron HSE06 value, and a positive one lies on the side away from zero. With p or d spin, much of r²SCAN's and PBEsol's difference from HSE06 in a is this error in the core's treatment, so b and the atoms' spins compare the functionals more fairly. The field gradients weren't tested in that way. Quadrupole couplings of B, Zn, Ga, Ge and In may be somewhat off. Searching 47 defects again, with three times the random moves, found a state that was over 0.1 eV lower at 5 of their 154 stable charges (3%), all in oxides.", "definitions": "Couplings are for H = S·A·I, with the state's whole spin S, and include the sign of the isotope's magnetic moment. The isotropic part a is the contact term. The axial part b is half of the dipolar principal value of largest size, so an axial tensor has a + 2b along its axis and a − b across it. At g = 2, 28.0 MHz splits a line by 1 mT. Vzz is the electric field gradient's principal value of largest size, and η is |Vxx − Vyy|/|Vzz|. In the methods other than HSE06, b and Vzz are from the principal values whose axes lie nearest to HSE06's. An atom's spin is the net spin, in electrons, of all the space that is nearer to it than to any other atom, so a vacancy's is shared among its neighbours. The parts by angular momentum are those within its PAW sphere, which misses much of a diffuse orbital and can take in some of a neighbour's. Places are in Å from the defect's middle. They and the axes are in the Cartesian frame of the primitive cell below. A small v is a vacancy.", "notes": ["Spin lies in the d shell of Pd. Except in high-spin d⁵ and octahedral d³, the missing orbital term can change its couplings by up to a factor of three, or even their sign."], "structure_in_HSE06": {"in_words": "One Pd lies on a 6-fold site of Ga, with 6 O at 2.00 to 2.23 Å.", "atoms_as_element_x_y_z_spin": ["Pd 0.00 0.00 0.00 0.63", "O 1.94 0.00 0.45 0.01", "O -1.90 0.02 -0.63 0.01", "O -0.35 1.58 1.21 0.03", "O 0.16 -1.56 -1.34 0.02", "O -0.44 -1.68 1.30 0.16", "O 0.15 1.69 -1.45 0.12"]}, "spin_on_all_atoms_by_element": {"HSE06": {"Ga": 0.01, "O": 0.36, "Pd": 0.63}, "DD-PBE0": {"Ga": 0.01, "O": 0.36, "Pd": 0.64}, "r²SCAN": {"Ga": 0.01, "O": 0.37, "Pd": 0.62}, "PBEsol": {"Ga": 0.02, "O": 0.42, "Pd": 0.56}}, "isotopes": {"¹⁰⁵Pd": {"I": "5/2", "γ/2π_MHz/T": -1.959, "Q_barn": 0.66, "natural_abundance_percent": 22.33, "tests_on_radicals": {"with pure d spin": {"all_electron_a_in_HSE06_MHz": 134, "VASP's_error_percent": {"HSE06": 2, "r²SCAN": 11, "PBEsol": 0}}}}, "¹⁷O": {"I": "5/2", "γ/2π_MHz/T": -5.774, "Q_barn": -0.0256, "natural_abundance_percent": 0.038, "tests_on_radicals": {"with s-like spin": {"all_electron_a_in_HSE06_MHz": -275, "VASP's_error_percent": {"HSE06": 3, "r²SCAN": 15, "PBEsol": 6}}, "with pure p spin": {"all_electron_a_in_HSE06_MHz": -58.8, "VASP's_error_percent": {"HSE06": 5, "r²SCAN": 69, "PBEsol": 19}}, "VASP's_error_in_b_in_HSE06_percent": 2}}, "⁶⁹Ga": {"I": "3/2", "γ/2π_MHz/T": 10.248, "Q_barn": 0.171, "natural_abundance_percent": 60.108, "tests_on_radicals": {"with s-like spin": {"all_electron_a_in_HSE06_MHz": 1783, "VASP's_error_percent": {"HSE06": -1, "r²SCAN": -3, "PBEsol": 0}}, "with pure p spin": {"all_electron_a_in_HSE06_MHz": -310, "VASP's_error_percent": {"HSE06": 22, "r²SCAN": 31, "PBEsol": 5}}, "VASP's_error_in_b_in_HSE06_percent": -2}}}, "about_the_shells": "No symmetry was imposed on the runs. The approximate point group has those of the crystal's operations that keep the nearby atoms within 0.07 Å (0.2 Å in a flexible network, if its bonds match), and the main spins and their couplings within 15%, in HSE06 or on a mesh if one was run. Spins and tensors are averaged over it, since the supercell and its k-point often have less symmetry than the defect. Where they split like nuclei by more than that, the group found is too low. A shell is the nuclei of one element that lie about as far from the defect's middle and whose principal values match within about 5% of the largest, by symmetry or by chance. Its values are their mean, and its place, neighbours and axis are those of one of them. Only the defect's own atoms, those with the most spin and the most strongly coupled are given, and none that lies nearly as close to the defect's image in the next cell. The values are for one frozen structure, whose spin can be gathered on fewer atoms than ESR finds. A real centre that hops or tunnels between like distortions shows their average, and one on another of the host's sites may differ.", "approximate_point_group": "C1", "shells": [{"nucleus": "¹⁰⁵Pd", "count": 1, "role": "the defect's own and the one with the most spin in HSE06", "place_Å": "0.00 0.00 0.00", "neighbours": "6 O at 2.00 to 2.23 Å", "spin_on_each_atom": {"HSE06": 0.632, "DD-PBE0": 0.637, "r²SCAN": 0.621, "PBEsol": 0.563}, "spin_in_its_sphere_in_HSE06": {"s": 0.001, "p": -0.003, "d": 0.633}, "isotropic_a_MHz": {"HSE06": 72.0, "DD-PBE0": 75.6, "r²SCAN": 81.4, "PBEsol": 32.9}, "core's_part_of_a_in_HSE06_MHz": 24.2, "axial_b_MHz": {"HSE06": -38.2, "DD-PBE0": -38.4, "r²SCAN": -34.9, "PBEsol": -35.1}, "principal_values_in_HSE06_MHz": [122, 98.0, -4.35], "axis_of_b_in_HSE06": "0.17 0.71 -0.68"}, {"nucleus": "¹⁷O", "count": 1, "place_Å": "-0.44 -1.68 1.30", "from_the_nearest_atom_with_the_most_spin_Å": 2.17, "neighbours": "2 Ga at 1.81 to 1.89 Å and 1 Pd at 2.17 Å", "spin_on_each_atom": {"HSE06": 0.157, "DD-PBE0": 0.156, "r²SCAN": 0.162, "PBEsol": 0.168}, "spin_in_its_sphere_in_HSE06": {"s": 0.011, "p": 0.133}, "isotropic_a_MHz": {"HSE06": -90.5, "DD-PBE0": -91.0, "r²SCAN": -96.4, "PBEsol": -84.6}, "core's_part_of_a_in_HSE06_MHz": 21.4, "axial_b_MHz": {"HSE06": -26.3, "DD-PBE0": -26.1, "r²SCAN": -26.5, "PBEsol": -26.1}, "principal_values_in_HSE06_MHz": [-143, -64.2, -64.2], "axis_of_b_in_HSE06": "0.28 0.83 -0.49", "quadrupole_coupling_eQVzz/h_MHz": {"HSE06": 5.02, "DD-PBE0": 5.0, "r²SCAN": 4.87, "PBEsol": 5.02}, "η_in_HSE06": 0.5}, {"nucleus": "¹⁷O", "count": 1, "place_Å": "0.15 1.69 -1.45", "from_the_nearest_atom_with_the_most_spin_Å": 2.23, "neighbours": "3 Ga at 1.85 to 2.02 Å and 1 Pd at 2.23 Å", "spin_on_each_atom": {"HSE06": 0.119, "DD-PBE0": 0.117, "r²SCAN": 0.124, "PBEsol": 0.132}, "spin_in_its_sphere_in_HSE06": {"s": 0.009, "p": 0.1}, "isotropic_a_MHz": {"HSE06": -73.5, "DD-PBE0": -73.9, "r²SCAN": -78.4, "PBEsol": -70.5}, "core's_part_of_a_in_HSE06_MHz": 16.3, "axial_b_MHz": {"HSE06": -20.1, "DD-PBE0": -20.0, "r²SCAN": -20.6, "PBEsol": -20.7}, "principal_values_in_HSE06_MHz": [-114, -53.5, -53.4], "axis_of_b_in_HSE06": "-0.06 0.81 -0.59", "quadrupole_coupling_eQVzz/h_MHz": {"HSE06": -2.49, "DD-PBE0": -2.49, "r²SCAN": -2.4, "PBEsol": -2.37}, "η_in_HSE06": 0.48}, {"nucleus": "¹⁷O", "count": 1, "place_Å": "-0.35 1.58 1.21", "from_the_nearest_atom_with_the_most_spin_Å": 2.02, "neighbours": "2 Ga at 1.84 to 1.95 Å and 1 Pd at 2.02 Å", "spin_on_each_atom": {"HSE06": 0.028, "DD-PBE0": 0.028, "r²SCAN": 0.026, "PBEsol": 0.032}, "spin_in_its_sphere_in_HSE06": {"s": 0.003, "p": 0.023}, "isotropic_a_MHz": {"HSE06": -22.4, "DD-PBE0": -22.5, "r²SCAN": -24.2, "PBEsol": -21.2}, "core's_part_of_a_in_HSE06_MHz": 3.67, "axial_b_MHz": {"HSE06": -5.42, "DD-PBE0": -5.39, "r²SCAN": -5.02, "PBEsol": -5.59}, "principal_values_in_HSE06_MHz": [-33.2, -17.1, -16.8], "axis_of_b_in_HSE06": "-0.19 0.88 0.44", "quadrupole_coupling_eQVzz/h_MHz": {"HSE06": 6.76, "DD-PBE0": 6.74, "r²SCAN": 6.6, "PBEsol": 6.65}, "η_in_HSE06": 0.5}, {"nucleus": "¹⁷O", "count": 1, "place_Å": "0.16 -1.56 -1.34", "from_the_nearest_atom_with_the_most_spin_Å": 2.06, "neighbours": "3 Ga at 1.88 to 2.10 Å and 1 Pd at 2.06 Å", "spin_on_each_atom": {"HSE06": 0.024, "DD-PBE0": 0.024, "r²SCAN": 0.023, "PBEsol": 0.028}, "spin_in_its_sphere_in_HSE06": {"s": 0.002, "p": 0.02}, "isotropic_a_MHz": {"HSE06": -20.3, "DD-PBE0": -20.4, "r²SCAN": -22.1, "PBEsol": -19.6}, "core's_part_of_a_in_HSE06_MHz": 3.24, "axial_b_MHz": {"HSE06": -4.8, "DD-PBE0": -4.77, "r²SCAN": -4.59, "PBEsol": -5.03}, "principal_values_in_HSE06_MHz": [-29.9, -15.6, -15.4], "axis_of_b_in_HSE06": "0.02 0.79 0.61", "quadrupole_coupling_eQVzz/h_MHz": {"HSE06": -2.95, "DD-PBE0": -2.94, "r²SCAN": -2.87, "PBEsol": -2.88}, "η_in_HSE06": 0.68}, {"nucleus": "⁶⁹Ga", "count": 1, "place_Å": "-0.01 -3.08 0.10", "from_the_nearest_atom_with_the_most_spin_Å": 3.08, "neighbours": "6 O at 1.89 to 2.10 Å", "spin_on_each_atom": {"HSE06": 0.0, "DD-PBE0": 0.0, "r²SCAN": 0.0, "PBEsol": 0.001}, "spin_in_its_sphere_in_HSE06": {"s": -0.001}, "isotropic_a_MHz": {"HSE06": -23.3, "DD-PBE0": -23.2, "r²SCAN": -24.3, "PBEsol": -20.1}, "axial_b_MHz": {"HSE06": 0.6, "DD-PBE0": 0.58, "r²SCAN": 0.74, "PBEsol": 1.0}, "principal_values_in_HSE06_MHz": [-24.3, -23.4, -22.1], "axis_of_b_in_HSE06": "-0.33 -0.01 0.95", "quadrupole_coupling_eQVzz/h_MHz": {"HSE06": -10.2, "DD-PBE0": -10.3, "r²SCAN": -9.62, "PBEsol": -9.28}, "η_in_HSE06": 0.76}, {"nucleus": "¹⁷O", "count": 1, "place_Å": "1.94 0.00 0.45", "from_the_nearest_atom_with_the_most_spin_Å": 2.0, "neighbours": "2 Ga at 1.83 to 1.84 Å and 1 Pd at 2.00 Å", "spin_on_each_atom": {"HSE06": 0.005, "DD-PBE0": 0.005, "r²SCAN": 0.004, "PBEsol": 0.009}, "spin_in_its_sphere_in_HSE06": {"s": 0.001, "p": 0.004}, "isotropic_a_MHz": {"HSE06": -13.3, "DD-PBE0": -13.1, "r²SCAN": -13.8, "PBEsol": -13.7}, "core's_part_of_a_in_HSE06_MHz": 0.49, "axial_b_MHz": {"HSE06": -1.75, "DD-PBE0": -1.73, "r²SCAN": -1.41, "PBEsol": -1.97}, "principal_values_in_HSE06_MHz": [-16.8, -11.6, -11.4], "axis_of_b_in_HSE06": "0.99 0.09 0.14", "quadrupole_coupling_eQVzz/h_MHz": {"HSE06": 8.2, "DD-PBE0": 8.18, "r²SCAN": 8.09, "PBEsol": 8.14}, "η_in_HSE06": 0.39}, {"nucleus": "¹⁷O", "count": 1, "place_Å": "-1.90 0.02 -0.63", "from_the_nearest_atom_with_the_most_spin_Å": 2.0, "neighbours": "3 Ga at 1.88 to 2.13 Å and 1 Pd at 2.00 Å", "spin_on_each_atom": {"HSE06": 0.01, "DD-PBE0": 0.009, "r²SCAN": 0.007, "PBEsol": 0.013}, "spin_in_its_sphere_in_HSE06": {"s": 0.001, "p": 0.008}, "isotropic_a_MHz": {"HSE06": -11.2, "DD-PBE0": -11.2, "r²SCAN": -11.6, "PBEsol": -10.2}, "core's_part_of_a_in_HSE06_MHz": 1.34, "axial_b_MHz": {"HSE06": -2.59, "DD-PBE0": -2.55, "r²SCAN": -2.13, "PBEsol": -2.92}, "principal_values_in_HSE06_MHz": [-16.4, -8.62, -8.55], "axis_of_b_in_HSE06": "0.91 -0.10 0.40", "quadrupole_coupling_eQVzz/h_MHz": {"HSE06": -3.16, "DD-PBE0": -3.15, "r²SCAN": -3.07, "PBEsol": -3.02}, "η_in_HSE06": 0.98}], "agreement_between_methods": {"about": "Each is against HSE06. The overlap is 1 − Σ|s − s′|/Σ(|s| + |s′|) over all atoms, and is 1 where their spins are the same. The counts and the mean are over the shells above that have a principal value of 5 MHz or more in HSE06, and the mean is of the changes' sizes, in the principal value whose axis lies nearest to that of HSE06's largest. DD-PBE0 has nearly HSE06's share of exact exchange in this host, so their agreement is little test.", "DD-PBE0": {"overlap_of_the_atoms'_spins": 0.99, "shells_with_the_same_sign_of_a": "8 of 8", "same_strongest_shell": true, "mean_change_in_the_largest_principal_value_percent": 1}, "r²SCAN": {"overlap_of_the_atoms'_spins": 0.98, "shells_with_the_same_sign_of_a": "8 of 8", "same_strongest_shell": true, "mean_change_in_the_largest_principal_value_percent": 4}, "PBEsol": {"overlap_of_the_atoms'_spins": 0.93, "shells_with_the_same_sign_of_a": "8 of 8", "same_strongest_shell": true, "mean_change_in_the_largest_principal_value_percent": 8}}, "host_crystal": {"space_group": "C2/m", "primitive_cell_Å": ["0.0000 3.0398 0.0000", "-1.3888 0.0000 5.6410", "6.1283 -1.5199 0.0022"], "supercell_matrix": [[-2, -2, -1], [-4, 1, 0], [1, -1, -2]], "nearest_image_Å": 12.6}, "run_times": ["a rough start in PBEsol or PBEsol+U, an HSE06 relaxation, and the couplings in HSE06 and then in the three other methods, in VASP (170 atoms): 6,999 s on 32 vCPUs (AMD EPYC)."]}